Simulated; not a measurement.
{"formula": "TlInSe2", "space_group": "I4/mcm", "property": "relaxed structure and ground state", "method": {"name": "PBEsol", "program": "VASP 6.6.1", "in_general": "The crystal is relaxed with density functional theory in VASP, a plane-wave PAW code, using PBEsol, a GGA functional, with spin. DFT starts from a learned potential's guess (PET-MAD or PET-OMat) where that lies near the starting structure, and from the starting structure too where the guess goes far. A few collinear magnetic orders are tried wherever a moment survives, and the relaxation keeps the starting symmetry unless such an order lowers it. All this is at 0 K, for perfectly ordered crystals, without zero-point energy, spin–orbit coupling, a Hubbard U or long-range dispersion forces. VASP gives the energies, forces and stresses, and our own optimiser moves the atoms and the cell, with the stress corrected for the finite cutoff.", "caveats": ["Spin–orbit coupling, which is left out, may narrow or close this gap. In our tests on 202 insulators with thallium, pooled over methods from PBE and r²SCAN to hybrids and G₀W₀, it took 0.15 eV off the gap in the median, and up to 1.0."]}, "structure": {"cell": {"a": 7.985, "c": 6.814}, "sites": [["Tl", "4a", 0, 0, 0.25], ["In", "4b", 0, 0.5, 0.25], ["Se", "8h", 0.1763, 0.6763, 0]], "relaxed_in": "PBEsol", "starting_structure": "a measured one from the Crystallography Open Database", "before_relaxation": {"space_group": "I4/mcm", "cell": {"a": 8.064, "c": 6.833}, "sites": [["Tl", "4a", 0, 0, 0.25], ["In", "4b", 0, 0.5, 0.25], ["Se", "8h", 0.174, 0.674, 0]]}}, "values": {"volume_Å3_per_atom": 27.15, "density_g_per_cm3": 7.29, "formation_energy_eV_per_atom": -0.491, "band_gap_eV": 0.4, "least_direct_gap_eV": 0.4, "magnetic_order": "none"}, "measured": ["Measured at an unlisted temperature: a = 8.064 Å and c = 6.833 Å (Banys et al., Materials Letters 9, 269, 1990; COD 1537727). The relaxed volume is 2.2% smaller. In the measured cell, the relaxed fractional coordinates put every atom within 0.03 Å of its measured place."], "notes_on_the_results": {"notes": ["Relaxed TlInSe₂: space group I4/mcm, 8 atoms in the primitive cell, 27.15 Å³ per atom, 7.29 g/cm³", "Neighbours: Tl has 8 Se at 3.40 Å and 2 Tl at 3.41 Å. In has 4 Se at 2.62 Å [InSe₄ tetrahedron, angles 99 to 115°]. Se has 2 In at 2.62 Å (81° apart) and 4 Tl at 3.40 Å. The shortest In–In distance is 3.41 Å and Tl–In 3.99 Å.", "Formation energy: −0.491 eV per atom, from hcp Tl (space group P6_3/mmc), tetragonal In (space group I4/mmm) and trigonal Se (space group P3_121).", "Magnetism: no moments survive from a start with parallel spins.", "Band gap (PBEsol): 0.40 eV, direct, at the zone-boundary point k = (1, 0, 0). Spin–orbit coupling, which is left out, may narrow or close this gap. In our tests on 202 insulators with thallium, pooled over methods from PBE and r²SCAN to hybrids and G₀W₀, it took 0.15 eV off the gap in the median, and up to 1.0. Here k is in the reciprocal axes of the conventional cell."]}, "run_times": {"this_calculation": ["VASP, PBEsol single point (8 atoms, 3×3×3 k-mesh, spin-polarised, light settings): 29 s on 16 vCPUs (AMD EPYC).", "The learned potential PET-OMat, finite-difference Hessian to precondition DFT's relaxation, 2 runs (8 atoms): 9 s each on 4 vCPUs (AMD EPYC).", "VASP, PBEsol relaxation, 2 runs (8 atoms): 80 s (3×3×3 k-mesh, 5 steps) and 2.2 min (5×5×5 k-mesh, 3 steps) on 16 vCPUs.", "VASP, PBEsol single point with band energies (8 atoms, 5×5×5 k-mesh, bands at 64 k-points): 76 s on 16 vCPUs (AMD EPYC).", "Together these used 86 vCPU-minutes."]}}